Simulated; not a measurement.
{"formula": "Cr2S2IBr", "space_group": "Pmm2", "property": "orbital make-up of the electronic states", "method": {"name": "r²SCAN+rVV10, with Löwdin's projections of the states", "program": "our DFT code", "known_error": "In our tests on 61 crystals, our DFT code and VASP agreed within 0.05 eV on a centre and 1 point on a share nine times in ten, but another choice of orbitals often changes a share by 10 to 60% of itself, and typically moves a centre by 0.1 eV, or by 0.3 for an early metal's d and 0.7 for a metal's p."}, "notes": ["Our DFT code projects the states on free atoms' orbitals, made orthogonal by Löwdin's method, and our own script averages over energy, so counts and shares are approximate.", "A shell's centre is the mean energy of the middle 80% of its filled states, over all its element's atoms, and its marks are the means around their 10% and 90% points. Its count includes its share of the bonds, so a formally empty shell has one too.", "Energies are from the valence-band top, and states are counted down to −17 eV. A shell may have gaps between its marks, so its centre is a mean and needn't be a level. Weight in a distant band can pull a mark far out, and the centre too.", "The shares of the highest filled and the lowest empty state are means over any states that are degenerate with them. Those within 0.3 eV can differ, since a flatter band nearby can outweigh that state.", "The rest of the states lies in shells that aren't named, such as most elements' outer s, or in no orbital, as between the atoms. Most metals' empty p shells aren't projected on, so their neighbours' counts and shares take in part of that weight.", "These states are calculated without spin–orbit coupling, which would split Br 4p and I 5p.", "The remaining notes are on the crystal's structure and ground state.", "Without a U, the gap in r²SCAN+rVV10 of a compound with moments on an open d shell can be several times too narrow.", "r²SCAN+rVV10 can choose the wrong magnetic order, or give one to a crystal that really has none."], "caution": "The crystal's structure or ground state is in some doubt; see the notes after the results.", "structure": {"cell": {"a": 3.609, "b": 4.729, "c": 8.406}, "sites": [["Cr", "1a", 0, 0, 0], ["Cr", "1d", 0.5, 0.5, 0.2385], ["S", "1b", 0, 0.5, 0.05], ["S", "1c", 0.5, 0, 0.1888], ["I", "1b", 0, 0.5, 0.4758], ["Br", "1c", 0.5, 0, 0.7901]], "relaxed_in": "r²SCAN+rVV10", "starting_structure": "a calculated one, made by putting other elements into a structure from the Materials Project or the Crystallography Open Database and relaxing it with the learned potential PET-OMat"}, "values": {"filled_shells": {"Cr 3d": {"electrons_per_atom": 4.7, "centre_eV": -2.32, "lower_mark_eV": -5.2, "upper_mark_eV": -0.9}, "S 3p": {"electrons_per_atom": 4.6, "centre_eV": -3.29, "lower_mark_eV": -5.3, "upper_mark_eV": -1.1}, "I 5p": {"electrons_per_atom": 5.2, "centre_eV": -2.1, "lower_mark_eV": -4.0, "upper_mark_eV": -0.6}, "Br 4p": {"electrons_per_atom": 5.4, "centre_eV": -2.82, "lower_mark_eV": -4.4, "upper_mark_eV": -1.1}}, "shares_within_0.3_eV_of_the_valence_band_top_percent": {"I 5p": 42, "S 3p": 26, "Cr 3d": 22, "Br 4p": 8, "the rest": 2}, "shares_within_0.3_eV_of_the_conduction_band_bottom_percent": {"Cr 3d": 68, "S 3p": 12, "Br 4p": 3, "I 5p": 3, "the rest": 13}, "shares_of_the_highest_filled_state_percent": {"I 5p": 37, "Cr 3d": 34, "S 3p": 15, "Br 4p": 13, "the rest": 1}, "shares_of_the_lowest_empty_state_percent": {"Cr 3d": 72, "S 3p": 11, "Br 4p": 5, "the rest": 12}, "other_spins_edge_below_the_valence_band_top_eV": 0.15, "other_spins_edge_above_the_conduction_band_bottom_eV": 1.05, "top_and_bottom_have_opposite_spins": false}, "ground_state": {"method": "r²SCAN+rVV10", "program": "our DFT code", "energy_above_hull_meV_per_atom": 9, "magnetic_order": "ferromagnetic", "kind_of_order_is_decided_in_this_method": false}, "notes_on_the_results": {"notes": ["The remaining notes are on the crystal's structure and ground state.", "The magnetic order is undecided, since the lowest states are too close to rank with confidence.", "The gap depends on the order: in r²SCAN+rVV10 and on the same k-points, another state, with opposed spins and no net moment, has a gap that is 0.14 eV wider."]}, "run_times": {"this_property": ["Our DFT code, r²SCAN+rVV10 single point with density of states (6 atoms, 192 k-points, 1,260-point k-mesh for the density of states, spin-polarised): 48 s on 16 vCPUs (Intel Xeon)."]}}